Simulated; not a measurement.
{"formula": "Zn3Mn3O8", "space_group": "C2/m", "property": "relaxed structure and formation energy", "method": {"name": "r²SCAN+U (U = 1.7 eV on Mn)", "program": "dft", "known_error": "On oxides and halides with a U in our tests, it missed measured formation enthalpies by 0.03 eV per atom and volumes by 1% on average. Its competing phases and elements may have used any of our builds. Put on one zero, their energies agreed within 0.13 meV per atom in nine of ten, but about one magnetic run in fifty ended in another state."}, "notes": ["A learned potential took the relaxation's first steps, and DFT finished it. No distortion of lower symmetry was looked for, except any that an order of spins or orbitals brings, so the crystal may be unstable against one.", "The hull is built from a list of measured and predicted phases of these elements, in the same method. Most of those were relaxed by a learned potential and then loosely by DFT, which in a few left the potential's cell as it was.", "The energies of the metals with a U, and of O₂, F₂ and Cl₂, each have a shift that is fitted to measured formation enthalpies.", "A label such as Zn1 counts that element's sites, in the structure's order.", "The formation energy is relative to hcp Zn, Mn's fitted energy and O₂'s fitted energy.", "Our list of phases has no other structure of this formula, so none was compared.", "In our tests on oxides, the gap in r²SCAN with a U missed measured ones by 0.5 eV on average, and was about as often too wide as too narrow.", "r²SCAN+U can choose the wrong magnetic order, or give one to a crystal that really has none."], "caution": "Some of these results are doubtful; see the notes after them.", "structure": {"cell": {"a": 10.11, "b": 5.973, "c": 6.009, "beta": 125.43}, "sites": [["Zn", "2a", 0, 0, 0], ["Zn", "4i", 0.3747, 0, 0.6008], ["Mn", "2c", 0, 0, 0.5], ["Mn", "4e", 0.25, 0.25, 0], ["O", "4i", 0.2311, 0, 0.718], ["O", "4i", 0.2462, 0, 0.1993], ["O", "8j", 0.0135, 0.2259, 0.7434]], "relaxed_in": "r²SCAN+U (U = 1.7 eV on Mn)", "before_relaxation": {"source": "a guess, made by putting other elements into another crystal's structure, and relaxing or resizing it with learned potentials", "space_group": "C2/m", "cell": {"a": 10.097, "b": 5.962, "c": 6.03, "beta": 125.93}, "sites": [["Zn", "2a", 0, 0, 0], ["Zn", "4i", 0.3746, 0, 0.6021], ["Mn", "2c", 0, 0, 0.5], ["Mn", "4e", 0.25, 0.25, 0], ["O", "4i", 0.2312, 0, 0.7179], ["O", "4i", 0.2473, 0, 0.1997], ["O", "8j", 0.0137, 0.2256, 0.7425]]}}, "values": {"formation_energy_eV_per_atom": -1.874, "energy_above_hull_meV_per_atom": 15, "band_gap_eV": 0.25, "gap_is_direct": false, "least_direct_gap_eV": 0.77, "density_g_per_cm3": 5.49, "volume_Å3_per_atom": 10.56, "magnetic_order": "ferromagnetic", "kind_of_order_is_decided_in_this_method": true, "net_moment_μB_per_formula_unit": 11.0, "dimensions_of_bonding": 3, "is_polar": false, "nearest_neighbours_Å": {"Mn–O": 1.9, "Zn–O": 1.95}, "neighbours": {"Zn1": "6 O (2 at 2.04 and 4 at 2.11 Å) [ZnO₆ octahedron, angles 79 to 101°]", "Zn2": "4 O (1 at 1.95, 1 at 1.97 and 2 at 2.00 Å) [ZnO₄ tetrahedron]", "Mn1": "6 O (2 at 1.90 and 4 at 1.94 Å) [MnO₆ octahedron]", "Mn2": "6 O (2 at 1.93, 2 at 1.96 and 2 at 2.18 Å) [MnO₆ octahedron, uneven bonds, angles 80 to 100°]", "O1": "3 Mn (1 at 1.90 and 2 at 2.18 Å) and 1 Zn at 1.95 Å", "O2 and O3": "2 Mn at 1.93 to 1.96 Å and 2 Zn at 1.97 to 2.11 Å"}, "shortest_distances_of_other_pairs_Å": {"Zn–Mn": 2.94, "Mn–Mn": 2.97, "Zn–Zn": 3.38}, "lowest_mixture_of_other_formulas": [{"formula": "Zn2MnO4", "space_group": "P4_322", "share_of_atoms": 0.5, "formation_energy_eV_per_atom": -1.81, "structure_is_by_analogy": true}, {"formula": "ZnMn2O4", "space_group": "I4_1/amd", "share_of_atoms": 0.5, "formation_energy_eV_per_atom": -1.969, "structure_is_from": "the Materials Project"}], "energy_above_that_mixture_meV_per_atom": 15}, "notes_on_the_results": {"notes": ["Through its 6 O, Zn1 shares edges with 6 Mn, and corners with 6 Zn (Zn–O–Zn 116 to 121°). Through its 4 O, Zn2 shares corners with 3 Zn (Zn–O–Zn 116 to 121°) and 9 Mn. Through its 6 O, each Mn shares edges with 2 Zn and 4 Mn, and corners with 6 Zn.", "The relaxed crystal is itself among the listed phases, one built by analogy with a form of Zn₃Rh₃O₈.", "The gap depends on the magnetic order: on the k-points of the final runs in r²SCAN+U, an order with opposed spins at +1.9 meV per Mn has a gap about 0.4 eV wider than the given order's.", "Occupations of the d shells' natural orbitals, out of 1 for each spin, with U = 1.7 eV on Mn: Mn1, majority 0.99 × 3, 0.51 × 2 and minority 0.32, 0.30, 0.12, 0.11 × 2; Mn2, majority 1.00, 0.99 × 2, 0.98, 0.47 and minority 0.24, 0.17, 0.08, 0.06, 0.05.", "The electrons with a U may settle in several states, and this is the lowest that a search found in this cell.", "The band gap is indirect, from Γ to the zone-boundary point k = (0.5, 0.5, −0.5). Both edges of the gap belong to the majority spin. The least direct gap within one spin lies at a point near k = (0.56, 0.43, −0.55). Here k is in the reciprocal axes of the conventional cell."]}, "run_times": {"relaxation_and_ground_state": ["The learned potential PET-OMat, first guess at the structure, which DFT may not use (14 atoms): 9 s on 4 vCPUs (Intel Xeon).", "r²SCAN+U single point, 15 runs (14 atoms, spin-polarised): from 9 s (45 k-points, light settings) to 22 s (5×5×5 k-mesh, light settings) on 4 vCPUs (AMD EPYC), summing to 3.9 min.", "r²SCAN+U single point, 12 runs (spin-polarised): from 9 s (28 atoms, 64 k-points, light settings) to 23 s (28 atoms, 147 k-points) on 16 vCPUs (AMD EPYC), summing to 3.1 min.", "r²SCAN+U search for the lowest filling of the orbitals, 2 runs (14 atoms, 16 k-points, spin-polarised, light settings): 10 to 13 s each on 4 vCPUs (AMD EPYC).", "r²SCAN+U relaxation (14 atoms, 5×5×5 k-mesh, spin-polarised, 8 steps): 20 s on 16 vCPUs (AMD EPYC).", "r²SCAN+U single point with band energies, 4 runs (14 atoms, 294 k-points, spin-polarised): from 15 s (bands at 15 k-points) to 27 s (bands at 240 k-points) on 16 vCPUs (AMD EPYC), summing to 79 s.", "Together these used 95 vCPU-minutes."]}}